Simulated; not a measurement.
{"material": "amorphous Fe₇₈B₁₂Zr₁₀", "nominal_atomic_percent": {"B": 12.0, "Fe": 78.0, "Zr": 10.0}, "how_its_cells_were_made": "The learned potential PET-OMat-S 1.0 cooled 4 melts of about 100 atoms (starting temperature 2700 to 3400 K) at 73 to 93 K/ps, with its pressure corrected to DFT's, to 45% of their starting temperature, and then to 300 K in a few ps. VASP, in r²SCAN at one k-point, with collinear spin from a ferromagnetic start, then relaxed each glass's atoms and volume at 0 K. So fast a quench leaves more disorder than a real glass has, and the composition may really crystallise or unmix.", "cell": "Number 2 of 4. One cell's values scatter about the glass's.", "atoms_in_the_cell": {"B": 12, "Fe": 78, "Zr": 10}, "structure": {"method": "A learned potential's quench, relaxed in r²SCAN by VASP.", "cubic_cell_side_angstrom": 10.694, "positions_angstrom": {"B": [[3.03, 8.87, 5.53], [6.58, 4.28, 5.95], [9.53, 3.47, 5.7], [7.61, 7.22, 2.16], [0.85, 2.1, 8.79], [3.0, 9.78, 10.45], [4.66, 9.12, 6.02], [8.93, 4.84, 8.41], [2.2, 2.12, 0.68], [6.93, 1.27, 5.38], [10.67, 10.31, 1.2], [0.82, 5.66, 4.91]], "Fe": [[3.55, 0.33, 5.71], [8.42, 5.25, 6.31], [3.05, 5.36, 10.13], [1.86, 3.95, 8.35], [10.06, 7.19, 5.95], [4.97, 4.53, 2.64], [6.28, 8.69, 2.11], [5.64, 6.84, 3.51], [0.21, 10.5, 3.29], [4.21, 7.1, 5.94], [0.14, 1.46, 0.16], [2.85, 4.16, 1.54], [5.93, 10.64, 6.4], [0.87, 4.68, 2.92], [0.06, 2.42, 6.94], [4.99, 10.68, 2.02], [4.59, 6.64, 1.12], [1.13, 6.12, 1.02], [9.28, 9.07, 4.41], [9.5, 6.5, 1.9], [9.91, 2.17, 3.97], [4.48, 9.09, 3.93], [2.57, 4.89, 6.1], [0.11, 5.04, 6.95], [0.21, 7.33, 3.69], [4.51, 0.5, 10.39], [8.3, 1.79, 10.44], [9.18, 10.14, 10.51], [4.05, 2.14, 1.67], [8.99, 8.95, 2.01], [9.58, 9.26, 8.25], [6.44, 6.41, 5.9], [9.94, 3.35, 9.28], [1.79, 7.2, 5.88], [1.1, 3.74, 10.69], [4.82, 4.85, 5.05], [0.91, 9.79, 9.89], [3.61, 2.94, 9.98], [7.08, 5.86, 8.24], [7.99, 8.11, 6.78], [7.21, 5.35, 1.47], [0.88, 9.37, 5.75], [1.18, 2.16, 2.47], [1.0, 0.17, 7.56], [9.35, 6.85, 8.26], [7.03, 10.54, 0.81], [0.88, 8.01, 8.02], [4.95, 6.77, 9.33], [9.13, 0.87, 1.98], [2.06, 0.1, 1.26], [7.78, 2.88, 4.78], [9.62, 5.03, 4.29], [2.04, 9.01, 3.7], [3.44, 8.73, 1.65], [5.98, 2.27, 9.98], [8.17, 7.07, 4.11], [5.33, 2.57, 5.99], [1.22, 1.07, 5.13], [7.09, 4.84, 3.87], [9.38, 5.56, 10.39], [7.53, 4.1, 10.04], [5.31, 1.22, 4.04], [7.4, 10.69, 3.6], [2.63, 2.12, 7.12], [4.76, 1.38, 8.04], [0.82, 8.48, 1.63], [5.79, 8.22, 7.61], [0.75, 5.85, 9.25], [2.96, 0.43, 3.34], [5.01, 8.89, 10.51], [6.58, 8.77, 4.97], [2.42, 7.74, 10.22], [5.27, 4.46, 0.23], [10.33, 7.82, 10.36], [2.37, 1.05, 9.55], [0.84, 3.56, 5.02], [2.76, 6.42, 7.98], [9.72, 0.94, 8.68]], "Zr": [[9.52, 3.66, 1.6], [9.1, 0.32, 6.04], [7.51, 7.68, 10.38], [3.36, 9.4, 8.05], [6.74, 2.47, 2.01], [4.79, 4.38, 7.92], [7.7, 2.73, 7.6], [6.95, 10.47, 8.79], [3.22, 2.94, 4.21], [2.89, 6.34, 3.47]]}}, "density": {"method": "The volume that VASP's r²SCAN gave after the learned potential's quench.", "known_error": "Against 31 measured amorphous metals it was 3% high on average, and its root-mean-square error in a change was 9%.", "g_per_cm3": 7.33}}